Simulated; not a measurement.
{"formula": "Mg2Zr3Pd3", "space_group": "P6_3/mcm", "property": "relaxed structure and formation energy", "method": {"name": "r²SCAN", "program": "dft", "known_error": "On alloys and other crystals with few anions or none in our tests, it missed measured formation enthalpies by 0.05 eV per atom and volumes by 1.5% on average. Its competing phases and elements may have used any of our builds. Put on one zero, their energies agreed within 0.13 meV per atom in nine of ten, but about one magnetic run in fifty ended in another state."}, "notes": ["A learned potential took the relaxation's first steps, and DFT finished it. No distortion of lower symmetry was looked for, except any that an order of spins or orbitals brings, so the crystal may be unstable against one.", "The hull is built from a list of measured and predicted phases of these elements, in the same method. Most of those were relaxed by a learned potential and then loosely by DFT, which in a few left the potential's cell as it was.", "In our tests the cohesive energies of 22 transition metals missed by 0.4 eV per atom on average, and a compound carries its elements' errors in proportion.", "The states at the Fermi level are averaged over about 0.1 eV.", "The formation energy is relative to hcp Mg, ω-Zr (lower in r²SCAN than its usual form) and fcc Pd (ferromagnetic in r²SCAN, unlike the real metal; the moments lower that metal by about 10 meV per Pd atom).", "Our list of phases has no other structure of this formula, so none was compared."], "values": {"formation_energy_eV_per_atom": -0.559, "energy_above_hull_meV_per_atom": 2, "cohesive_energy_eV_per_atom": 4.66, "band_gap_eV": 0.0, "states_at_fermi_level_per_eV_per_atom": 1.02, "unenhanced_sommerfeld_coefficient_mJ_per_K2_per_mol_of_atoms": 2.39, "density_g_per_cm3": 7.07, "volume_Å3_per_atom": 18.82, "magnetic_order": "none", "dimensions_of_bonding": 3, "is_polar": false, "nearest_neighbours_Å": {"Mg–Mg": 2.74, "Zr–Pd": 2.76}, "neighbours": {"Mg": "2 Mg at 2.74 Å, 6 Pd at 2.80 Å and 6 Zr at 3.34 Å", "Zr": "5 Pd (2 at 2.76, 1 at 2.83 and 2 at 2.98 Å), 4 Mg at 3.34 Å and 6 Zr (4 at 3.38 and 2 at 3.43 Å)", "Pd": "5 Zr (2 at 2.76, 1 at 2.83 and 2 at 2.98 Å), 4 Mg at 2.80 Å and 2 Pd at 3.20 Å"}, "lowest_mixture_of_other_formulas": [{"formula": "MgZr2Pd2", "space_group": "P4_2/mnm", "share_of_atoms": 0.729, "formation_energy_eV_per_atom": -0.592, "structure_is_by_analogy": true}, {"formula": "Mg5Pd2", "space_group": "P6_3/mmc", "share_of_atoms": 0.146, "formation_energy_eV_per_atom": -0.468, "structure_is_from": "the Materials Project"}, {"formula": "Zr2Pd", "space_group": "I4/mmm", "share_of_atoms": 0.125, "formation_energy_eV_per_atom": -0.49, "structure_is_from": "the Materials Project"}], "energy_above_that_mixture_meV_per_atom": 2}, "structure": {"cell": {"a": 7.972, "c": 5.473}, "sites": [["Mg", "4d", "1/3", "2/3", 0], ["Zr", "6g", 0.2487, 0, 0.25], ["Pd", "6g", 0.6038, 0, 0.25]], "relaxed_in": "r²SCAN", "before_relaxation": {"source": "a guess, made by putting other elements into another crystal's structure, and relaxing or resizing it with learned potentials", "space_group": "P6_3/mcm", "cell": {"a": 7.973, "c": 5.47}, "sites": [["Mg", "4d", "1/3", "2/3", 0], ["Zr", "6g", 0.2468, 0, 0.25], ["Pd", "6g", 0.6005, 0, 0.25]]}}, "notes_on_the_results": {"notes": ["The relaxed crystal is itself among the listed phases, one built by analogy with a form of Mg₂Zr₃Rh₃.", "No lower state came from starting with parallel or opposed spins."]}, "run_times": {"relaxation_and_ground_state": ["The learned potential PET-MAD, first guess at the structure, which DFT may not use (16 atoms): 12 s on 4 vCPUs (AMD EPYC).", "r²SCAN single point, 12 runs (16 atoms): from 14 s (175 k-points, light settings) to 49 s (175 k-points, spin-polarised, light settings) on 4 vCPUs (AMD EPYC), summing to 6.0 min.", "r²SCAN single point, 6 runs (spin-polarised, light settings): from 8 s (16 atoms, 175 k-points) to 50 s (32 atoms, 126 k-points) on 16 vCPUs (AMD EPYC), summing to 2.4 min.", "r²SCAN relaxation (16 atoms, 175 k-points, 5 steps): 12 s on 16 vCPUs (AMD EPYC).", "r²SCAN single point with band energies (16 atoms, 175 k-points, bands at 96 k-points): 16 s on 16 vCPUs (AMD EPYC).", "Together these used 71 vCPU-minutes."]}}